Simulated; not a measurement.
{"series": "Ions by the loss of Me from HfMeFₙ, in the gas", "what_changes": "the number of F ligands, n", "about": "These values are gathered from the members' own records, and the series may have further members that aren't given here. A pair of members is compared in the methods that have both. The methods disagree on it if two put it in opposite orders, each by more than any stated margin, and it's otherwise too close to tell if one is within that margin. Signs are counted likewise. A percentage is null where the mean size is within the margin. Agreement between methods doesn't show that they're right.", "quantities": [{"quantity": "the threshold at 0 K of dissociative attachment, with the electron on what is lost, in eV", "methods_and_checks": ["A threshold is the least energy that an electron has to bring for the parts at rest, with no barrier or resonance calculated, and a negative one means that the step gives out energy. Single points in PySCF, in a triple-zeta basis with diffuse functions (quadruple zeta for CCSD(T)), on ωB97X-D3(BJ) structures, with a shared spin–orbit shift and, unless the value is vertical, zero-point energy. A member may never have been made. Each ion has the lowest form that any start reached. Other isomers weren't searched for, and may lie lower. Thresholds of attachment aren't checked against measurements."], "members": [{"member": "e⁻ + HfMe → Hf + CH3⁻", "note": "One determinant may give only part of the spin–orbit lowering of the free Hf, so thresholds that produce it may be too high.", "ωB97M-V": 2.92, "PBE0-D3(BJ)": 3.03, "r²SCAN-D4": 3.02, "B2GP-PLYP-D3(BJ)": 2.98, "CCSD(T)": 2.91}, {"member": "e⁻ + HfMeF → HfF + CH3⁻", "ωB97M-V": 2.86, "PBE0-D3(BJ)": 2.96, "r²SCAN-D4": 3.07, "B2GP-PLYP-D3(BJ)": 2.95, "CCSD(T)": 2.88}, {"member": "e⁻ + HfMeF2 → HfF2 + CH3⁻", "ωB97M-V": 2.89, "PBE0-D3(BJ)": 3.24, "r²SCAN-D4": 3.23, "B2GP-PLYP-D3(BJ)": 3.03, "CCSD(T)": 2.76}, {"member": "e⁻ + HfMeF3 → HfF3 + CH3⁻", "ωB97M-V": 3.45, "PBE0-D3(BJ)": 3.44, "r²SCAN-D4": 3.37, "B2GP-PLYP-D3(BJ)": 3.45, "CCSD(T)": 3.36}], "agreement": {"margin": 0.05, "all methods": {"on_each_member's_sign": {"agree": 4, "disagree": 0}, "on_each_pair's_order": {"agree": 3, "disagree": 2, "too_close_to_tell": 1}}, "PBE0-D3(BJ) against ωB97M-V": {"on_each_member's_sign": {"agree": 4, "disagree": 0}, "on_each_pair's_order": {"agree": 4, "disagree": 0, "too_close_to_tell": 2}, "mean_difference": 0.137, "mean_absolute_difference_as_percent_of_the_mean_size": 4.7, "mean_absolute_difference_in_changes_between_members_as_percent_of_their_mean_size": 60.6}, "r²SCAN-D4 against ωB97M-V": {"on_each_member's_sign": {"agree": 4, "disagree": 0}, "on_each_pair's_order": {"agree": 3, "disagree": 0, "too_close_to_tell": 3}, "mean_difference": 0.142, "mean_absolute_difference_as_percent_of_the_mean_size": 6.0, "mean_absolute_difference_in_changes_between_members_as_percent_of_their_mean_size": 76.1}, "B2GP-PLYP-D3(BJ) against ωB97M-V": {"on_each_member's_sign": {"agree": 4, "disagree": 0}, "on_each_pair's_order": {"agree": 3, "disagree": 0, "too_close_to_tell": 3}, "mean_difference": 0.0725, "mean_absolute_difference_as_percent_of_the_mean_size": 2.4, "mean_absolute_difference_in_changes_between_members_as_percent_of_their_mean_size": 25.0}, "CCSD(T) against ωB97M-V": {"on_each_member's_sign": {"agree": 4, "disagree": 0}, "on_each_pair's_order": {"agree": 3, "disagree": 0, "too_close_to_tell": 3}, "mean_difference": -0.0525, "mean_absolute_difference_as_percent_of_the_mean_size": 2.1, "mean_absolute_difference_in_changes_between_members_as_percent_of_their_mean_size": 29.4}}}, {"quantity": "the threshold at 0 K of dissociative ionisation, in eV", "methods_and_checks": ["A threshold is the least energy that an electron has to bring for the parts at rest, with no barrier or resonance calculated, and a negative one means that the step gives out energy. Single points in PySCF, in a triple-zeta basis with diffuse functions (quadruple zeta for CCSD(T)), on ωB97X-D3(BJ) structures, with a shared spin–orbit shift and, unless the value is vertical, zero-point energy. A member may never have been made. Each ion has the lowest form that any start reached. Other isomers weren't searched for, and may lie lower. The check that follows covers only the members that are marked as within it. On 16 measured thresholds of dissociative ionisation (of halomethanes, three hydrides and three carbonyls), ωB97M-V is off by a mean of 0.25 eV (2.1%), which passes the limit of 3% that was set beforehand, as do its trends."], "members": [{"member": "e⁻ + HfMe → Hf⁺ + CH3 + 2 e⁻", "note": "In ωB97M-V, Hf⁺ is a mixture of spins (⟨S²⟩ is 0.91, against 0.75 for a pure doublet), and no energy is corrected for that. One determinant may give only part of the spin–orbit lowering of the free Hf⁺, so thresholds that produce it may be too high.", "ωB97M-V": 9.43, "PBE0-D3(BJ)": 9.53, "r²SCAN-D4": 9.44, "B2GP-PLYP-D3(BJ)": 9.43, "CCSD(T)": 9.4}, {"member": "e⁻ + HfMeF → HfF⁺ + CH3 + 2 e⁻", "note": "In ωB97M-V, HfF⁺ is a mixture of spins (⟨S²⟩ is 0.38, against 0.00 for a pure singlet), and no energy is corrected for that.", "ωB97M-V": 10.06, "PBE0-D3(BJ)": 10.0, "r²SCAN-D4": 9.96, "B2GP-PLYP-D3(BJ)": 10.05, "CCSD(T)": 10.15}, {"member": "e⁻ + HfMeF2 → HfF2⁺ + CH3 + 2 e⁻", "ωB97M-V": 10.73, "PBE0-D3(BJ)": 10.68, "r²SCAN-D4": 10.59, "B2GP-PLYP-D3(BJ)": 10.66, "CCSD(T)": 10.67}, {"member": "e⁻ + HfMeF3 → HfF3⁺ + CH3 + 2 e⁻", "ωB97M-V": 11.5, "PBE0-D3(BJ)": 11.42, "r²SCAN-D4": 11.29, "B2GP-PLYP-D3(BJ)": 11.46, "CCSD(T)": 11.44}], "agreement": {"margin": 0.05, "all methods": {"on_each_member's_sign": {"agree": 4, "disagree": 0}, "on_each_pair's_order": {"agree": 6, "disagree": 0}}, "PBE0-D3(BJ) against ωB97M-V": {"on_each_member's_sign": {"agree": 4, "disagree": 0}, "on_each_pair's_order": {"agree": 6, "disagree": 0}, "mean_difference": -0.0225, "mean_absolute_difference_as_percent_of_the_mean_size": 0.7, "mean_absolute_difference_in_changes_between_members_as_percent_of_their_mean_size": 8.0}, "r²SCAN-D4 against ωB97M-V": {"on_each_member's_sign": {"agree": 4, "disagree": 0}, "on_each_pair's_order": {"agree": 6, "disagree": 0}, "mean_difference": -0.11, "mean_absolute_difference_as_percent_of_the_mean_size": 1.1, "mean_absolute_difference_in_changes_between_members_as_percent_of_their_mean_size": 10.2}, "B2GP-PLYP-D3(BJ) against ωB97M-V": {"on_each_member's_sign": {"agree": 4, "disagree": 0}, "on_each_pair's_order": {"agree": 6, "disagree": 0}, "mean_difference": -0.03, "mean_absolute_difference_as_percent_of_the_mean_size": 0.3, "mean_absolute_difference_in_changes_between_members_as_percent_of_their_mean_size": 3.5}, "CCSD(T) against ωB97M-V": {"on_each_member's_sign": {"agree": 4, "disagree": 0}, "on_each_pair's_order": {"agree": 6, "disagree": 0}, "mean_difference": -0.015, "mean_absolute_difference_as_percent_of_the_mean_size": 0.6, "mean_absolute_difference_in_changes_between_members_as_percent_of_their_mean_size": 7.0}}}, {"quantity": "the threshold at 0 K of dissociative attachment, with the electron on what remains, in eV", "methods_and_checks": ["A threshold is the least energy that an electron has to bring for the parts at rest, with no barrier or resonance calculated, and a negative one means that the step gives out energy. Single points in PySCF, in a triple-zeta basis with diffuse functions (quadruple zeta for CCSD(T)), on ωB97X-D3(BJ) structures, with a shared spin–orbit shift and, unless the value is vertical, zero-point energy. A member may never have been made. Each ion has the lowest form that any start reached. Other isomers weren't searched for, and may lie lower. Thresholds of attachment aren't checked against measurements."], "members": [{"member": "e⁻ + HfMeF → HfF⁻ + CH3", "ωB97M-V": 2.93, "PBE0-D3(BJ)": 2.67, "r²SCAN-D4": 2.65, "B2GP-PLYP-D3(BJ)": 2.86, "CCSD(T)": 2.82}, {"member": "e⁻ + HfMeF2 → HfF2⁻ + CH3", "ωB97M-V": 2.15, "PBE0-D3(BJ)": 2.25, "r²SCAN-D4": 2.25, "B2GP-PLYP-D3(BJ)": 2.15, "CCSD(T)": 2.04}, {"member": "e⁻ + HfMeF3 → HfF3⁻ + CH3", "ωB97M-V": 2.26, "PBE0-D3(BJ)": 2.24, "r²SCAN-D4": 2.22, "B2GP-PLYP-D3(BJ)": 2.18, "CCSD(T)": 2.09}], "agreement": {"margin": 0.05, "all methods": {"on_each_member's_sign": {"agree": 3, "disagree": 0}, "on_each_pair's_order": {"agree": 2, "disagree": 0, "too_close_to_tell": 1}}, "PBE0-D3(BJ) against ωB97M-V": {"on_each_member's_sign": {"agree": 3, "disagree": 0}, "on_each_pair's_order": {"agree": 2, "disagree": 0, "too_close_to_tell": 1}, "mean_difference": -0.06, "mean_absolute_difference_as_percent_of_the_mean_size": 5.2, "mean_absolute_difference_in_changes_between_members_as_percent_of_their_mean_size": 46.2}, "r²SCAN-D4 against ωB97M-V": {"on_each_member's_sign": {"agree": 3, "disagree": 0}, "on_each_pair's_order": {"agree": 2, "disagree": 0, "too_close_to_tell": 1}, "mean_difference": -0.0733, "mean_absolute_difference_as_percent_of_the_mean_size": 5.7, "mean_absolute_difference_in_changes_between_members_as_percent_of_their_mean_size": 48.7}, "B2GP-PLYP-D3(BJ) against ωB97M-V": {"on_each_member's_sign": {"agree": 3, "disagree": 0}, "on_each_pair's_order": {"agree": 2, "disagree": 0, "too_close_to_tell": 1}, "mean_difference": -0.05, "mean_absolute_difference_as_percent_of_the_mean_size": 2.0, "mean_absolute_difference_in_changes_between_members_as_percent_of_their_mean_size": 10.3}, "CCSD(T) against ωB97M-V": {"on_each_member's_sign": {"agree": 3, "disagree": 0}, "on_each_pair's_order": {"agree": 2, "disagree": 0, "too_close_to_tell": 1}, "mean_difference": -0.13, "mean_absolute_difference_as_percent_of_the_mean_size": 5.3, "mean_absolute_difference_in_changes_between_members_as_percent_of_their_mean_size": 7.7}}}]}